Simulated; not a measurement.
{"formula": "Pd7PtCu4", "space_group": "P-1", "property": "relaxed structure and formation energy", "method": {"name": "r²SCAN", "program": "dft", "known_error": "On alloys and other crystals with few anions or none in our tests, it missed measured formation enthalpies by 0.05 eV per atom and volumes by 1.5% on average. Its competing phases and elements may have used any of our builds. Put on one zero, their energies agreed within 0.13 meV per atom in nine of ten, but about one magnetic run in fifty ended in another state."}, "notes": ["A learned potential took the relaxation's first steps, and DFT finished it. No distortion of lower symmetry was looked for, except any that an order of spins or orbitals brings, so the crystal may be unstable against one.", "The values with spin–orbit coupling rest on a further run, with no atom moved. All the others leave it out.", "The hull is built from a list of measured and predicted phases of these elements, in the same method. Most of those were relaxed by a learned potential and then loosely by DFT, which in a few left the potential's cell as it was.", "In our tests the cohesive energies of 22 transition metals missed by 0.4 eV per atom on average, and a compound carries its elements' errors in proportion.", "The states at the Fermi level are averaged over about 0.1 eV.", "A label such as Pd1 counts that element's sites, in the structure's order.", "The formation energy is relative to fcc Pd (ferromagnetic in r²SCAN, unlike the real metal; the moments lower that metal by about 10 meV per Pd atom), fcc Pt and fcc Cu.", "Our list of phases has no other structure of this formula, so none was compared."], "structure": {"cell": {"a": 4.706, "b": 5.38, "c": 7.112, "alpha": 78.94, "beta": 71.4, "gamma": 89.84}, "sites": [["Pd", "1a", 0, 0, 0], ["Pd", "2i", 0.1714, 0.4148, 0.3425], ["Pd", "2i", 0.3283, 0.8371, 0.6581], ["Pd", "2i", 0.4987, 0.2486, 0.9974], ["Pt", "1c", 0, 0.5, 0], ["Cu", "2i", 0.1668, 0.9156, 0.3346], ["Cu", "2i", 0.3334, 0.3333, 0.6665]], "relaxed_in": "r²SCAN", "before_relaxation": {"source": "a calculated one from the Alexandria database", "space_group": "P-1", "cell": {"a": 4.759, "b": 5.45, "c": 7.193, "alpha": 79, "beta": 71.34, "gamma": 89.73}, "sites": [["Pd", "1a", 0, 0, 0], ["Pd", "2i", 0.1703, 0.4152, 0.3415], ["Pd", "2i", 0.3288, 0.837, 0.659], ["Pd", "2i", 0.4984, 0.2491, 0.9976], ["Pt", "1c", 0, 0.5, 0], ["Cu", "2i", 0.1672, 0.9155, 0.3346], ["Cu", "2i", 0.3333, 0.3337, 0.6664]]}}, "values": {"formation_energy_eV_per_atom": -0.073, "energy_above_hull_meV_per_atom": 23, "cohesive_energy_eV_per_atom": 4.24, "band_gap_eV": 0.0, "states_at_fermi_level_per_eV_per_atom": 1.09, "unenhanced_sommerfeld_coefficient_mJ_per_K2_per_mol_of_atoms": 2.58, "density_g_per_cm3": 11.86, "volume_Å3_per_atom": 13.93, "magnetic_order": "none", "formation_energy_with_spin_orbit_eV_per_atom": -0.074, "band_gap_with_spin_orbit_eV": 0.0, "states_at_fermi_level_with_spin_orbit_per_eV_per_atom": 1.05, "dimensions_of_bonding": 3, "is_polar": false, "nearest_neighbours_Å": {"Pd–Cu": 2.61, "Pd–Pt": 2.69}, "neighbours": {"Pd1": "2 Pt at 2.69 Å, 4 Cu (2 at 2.69 and 2 at 2.70 Å) and 6 Pd (2 at 2.70, 2 at 2.71 and 2 at 2.74 Å) [cuboctahedron]", "Pd2 and Pd3": "6 Cu at 2.61 to 2.75 Å, 5 Pd at 2.63 to 2.78 Å and 1 Pt at 2.74 to 2.76 Å [cuboctahedron]", "Pd4": "3 Cu (1 at 2.67, 1 at 2.69 and 1 at 2.72 Å), 7 Pd at 2.67 to 2.78 Å and 2 Pt at 2.70 and 2.73 Å [cuboctahedron]", "Pt": "10 Pd at 2.69 to 2.76 Å and 2 Cu at 2.71 Å [cuboctahedron]", "Cu1": "9 Pd at 2.61 to 2.75 Å and 3 Cu (2 at 2.70 and 1 at 2.71 Å) [cuboctahedron]", "Cu2": "8 Pd at 2.61 to 2.74 Å, 3 Cu (2 at 2.70 and 1 at 2.71 Å) and 1 Pt at 2.71 Å [cuboctahedron]"}, "lowest_mixture_of_other_formulas": [{"formula": "PdCu", "space_group": "Pm-3m", "share_of_atoms": 0.5, "formation_energy_eV_per_atom": -0.124, "structure_is_from": "the Materials Project"}, {"formula": "Pd6PtCu", "space_group": "Fm-3m", "share_of_atoms": 0.333, "formation_energy_eV_per_atom": -0.051, "structure_is_from": "OQMD"}, {"formula": "Pd2PtCu", "space_group": "Cmmm", "share_of_atoms": 0.167, "formation_energy_eV_per_atom": -0.102, "structure_is_from": "Alexandria"}], "energy_above_that_mixture_meV_per_atom": 23}, "notes_on_the_results": {"notes": ["The relaxed crystal is itself among the listed phases, one from Alexandria.", "No lower state came from starting with parallel or opposed spins."]}, "run_times": {"relaxation_and_ground_state": ["The learned potential PET-MAD, first guess at the structure, which DFT may not use (12 atoms): 12 s on 4 vCPUs (AMD EPYC).", "r²SCAN single point (12 atoms, 60 k-points, spin-polarised): 33 s on 4 vCPUs (AMD EPYC).", "r²SCAN single point, 21 runs: from 9 s (12 atoms, 240 k-points, light settings) to 48 s (24 atoms, 120 k-points, spin-polarised, light settings) on 16 vCPUs (AMD EPYC), summing to 7.5 min.", "r²SCAN relaxation, 2 runs (12 atoms): 23 s (240 k-points, 5 steps) and 46 s (540 k-points, 4 steps) on 16 vCPUs (AMD EPYC).", "r²SCAN single point with band energies (12 atoms, 280 k-points, bands at 580 k-points): 28 s on 16 vCPUs (AMD EPYC).", "r²SCAN single point with density of states (12 atoms, 128 k-points, 1,024-point k-mesh for the density of states): 23 s on 16 vCPUs (AMD EPYC).", "r²SCAN+SOC single point with density of states (12 atoms, 128 k-points, 1,024-point k-mesh for the density of states): 1.9 min on 16 vCPUs (AMD EPYC).", "Together these used 3.1 vCPU-hours."]}}